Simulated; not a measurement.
{"title": "The residual resistivity of Ta2N (anti-CdI2 type) with vacancies on sites of N, 12.1 for each 100 of all its sites, which is 36% of its N sites", "composition, at.%": {"Ta": 75.9, "N": 24.1}, "the perfect crystal": "Ta2N (anti-CdI2 type), P-3m1 (164)", "series": ["The residual resistivity of Ta2N (anti-CdI2 type) with vacancies on sites of N", "The residual resistivity of Ta2N (anti-CdI2 type) with defects, about 12 for each 100 of all the crystal's sites", "The residual resistivity of nitrides with vacancies on sites of N, about 12 for each 100 of all the crystal's sites"], "method": "The Kubo–Greenwood formula, summed by our own script on the levels and velocities of plane-wave PAW DFT in VASP 6.6.1, in r²SCAN, PBEsol and LDA, all on structures that PBEsol relaxed at 520 eV on 2×2×2 k-points. Each method has one self-consistent run on each cell, on 8 other inequivalent k-points, at 400 eV, with a Gaussian smearing of 0.1 eV and the PBE PAW datasets N and Ta. The runs have no spin, and no moments were tried. A periodic cell conducts perfectly by itself, so each one's conductivity, as a mean over directions, was summed with an added scattering rate η of 0.1 to 0.5 eV (a Lorentzian's half width), and fitted to 1/(ρ + aη) + cη. The result is the cells' mean ρ, and the extrapolation is our own. The atoms are at rest, so it leaves out phonons, as well as grain boundaries, surfaces, spin–orbit coupling and localisation beyond the cell.", "structures found by": "Three supercells of different shapes each had 132 Ta and 66 N sites. In each, 24 random N atoms were taken out. Each cell was shaken and relaxed on the learned potential PET-MAD, and PBEsol then relaxed its atoms and its cell. The disorder is frozen in, and wasn't annealed. We didn't calculate whether the crystal would hold so much, or would hold it in this form, so a real film may instead have other defects, clusters or a second phase.", "our tests": "We compared about 680 of our results with about 3 defects for each 100 sites, in PBEsol, with the dilute limit by another method and program, which they needn't match exactly. In hosts with ample carriers, about 530 defects with no spin gave a median of 0.99 times that limit, with four fifths between 0.78 and 1.22 times, and all between 0.3 and 2.5. Another 70 weak scatterers, whose limit is under 5 µΩ·cm, gave 0.8 to 2.3 times, and 34 that were run with spin 0.2 to 1.9. In semimetals and other hosts with few carriers, 46 gave 0.1 to 3.3 times. That leaves out the cases that we call unresolved and ten whose guests lay in another place, and no larger amount was compared. The functionals share these errors, so their spread is no bound on them.", "lab check": "This method narrowly passed its lab check on crystals. r²SCAN (or PBEsol, for three with moments) was off by a factor of 1.32 on average, where our limit for passing is 1.35, against the measured residual resistivities of 21 crystals with 2 to 26% of vacancies or solutes. It gave 0.6 to 1.3 times the measured value, but 3.5 times for one nitride whose perfect crystal is unstable. It put in the right order all ten pairs that differ only in amount, and whose measured values differ by over 20%. None had interstitials or exchanged atoms, and none was of NiAl, TiN, Ru, Mo, Rh or Ir.", "doubts": ["Some of these results are doubtful; see the notes after them."], "results": {"r²SCAN": {"the residual resistivity, in µΩ·cm": 128, "the same from each cell alone, µΩ·cm": [116, 138, 131], "the same from η of 0.2 to 0.6 eV, µΩ·cm": 134, "the same for the perfect crystal, which should give zero, µΩ·cm": 1.1, "states at the Fermi level, per eV and atom": 0.39, "the perfect crystal's states there": 0.37}, "PBEsol": {"the residual resistivity, in µΩ·cm": 132, "the same from each cell alone, µΩ·cm": [124, 137, 134], "the same from η of 0.2 to 0.6 eV, µΩ·cm": 136, "the same for the perfect crystal, which should give zero, µΩ·cm": 1.0, "states at the Fermi level, per eV and atom": 0.43, "the perfect crystal's states there": 0.37}, "LDA": {"the residual resistivity, in µΩ·cm": 131, "the same from each cell alone, µΩ·cm": [124, 136, 133], "the same from η of 0.2 to 0.6 eV, µΩ·cm": 135, "the same for the perfect crystal, which should give zero, µΩ·cm": 1.0, "states at the Fermi level, per eV and atom": 0.43, "the perfect crystal's states there": 0.38}}, "the methods' range, as % of their mean": 3, "the resistivity over the number of defects for each 100 of all the sites, µΩ·cm": {"r²SCAN": 11, "PBEsol": 11, "LDA": 11}, "each element's rough share of the states at the Fermi level within the atoms' spheres, in r²SCAN, %": {"Ta": 96, "N": 4}, "the relaxed cells, in PBEsol": {"density, g/cm³": 16.1, "the perfect crystal's density, g/cm³": 15.8, "swelling over the perfect crystal with as many sites, % by volume (unsure by 0.5 points or more)": -3.2, "the largest principal strain of any cell against the perfect crystal, at equal volumes, % (unsure by up to 2 points)": 7.7, "rms move of the atoms from their sites, Å": 0.22, "shortest and typical distance from an atom of the first element to the nearest of the second, Å": {"N–N": [2.91, 2.97], "N–Ta": [2.04, 2.09], "Ta–Ta": [2.68, 2.81]}}, "the first cell": {"vectors, Å": [[5.696, -5.806, 9.621], [8.475, 10.339, -0.65], [-8.103, 8.058, 9.883]], "atoms, Å": [["N", 5.7, -5.75, 9.62], ["N", -2.18, 2.37, 14.62], ["N", -3.51, 5.21, 9.76], ["N", 2.77, -0.2, 4.74], ["N", 2.5, -0.36, 9.63], ["N", 2.36, -0.44, 14.51], ["N", 1.21, 2.48, 4.74], ["N", 0.95, 2.35, 9.61], ["N", 0.75, 2.25, 14.5], ["N", -2.17, 7.89, 9.6], ["N", -2.38, 7.66, 14.47], ["N", -3.78, 10.57, 9.62], ["N", 5.47, -0.46, 9.5], ["N", 3.96, 2.26, 9.48], ["N", 2.51, 5.13, 4.63], ["N", 2.08, 4.93, 14.33], ["N", 0.91, 7.82, 4.64], ["N", 0.57, 7.56, 14.31], ["N", -2.36, 13.17, 9.51], ["N", 8.45, -0.6, 9.38], ["N", -1.03, 10.3, 14.37], ["N", 6.92, 2.14, 9.31], ["N", 5.1, 4.77, 14.22], ["N", 3.88, 7.75, 4.48], ["N", 3.69, 7.6, 9.36], ["N", 3.56, 7.5, 14.22], ["N", 2.34, 10.41, 4.48], ["N", 2.15, 10.35, 9.35], ["N", 1.93, 10.25, 14.24], ["N", -0.97, 15.8, 9.36], ["N", 9.89, 2.02, 9.22], ["N", 8.43, 4.89, 4.37], ["N", 6.89, 7.56, 4.37], ["N", 5.34, 10.36, 4.4], ["N", 3.79, 13.06, 4.38], ["N", 3.3, 12.88, 14.11], ["N", 1.97, 15.68, 9.23], ["N", 9.87, 7.48, 4.25], ["N", 9.59, 7.33, 9.14], ["N", 8.28, 10.2, 4.23], ["N", 7.99, 10.05, 9.13], ["N", 7.84, 9.97, 13.98], ["Ta", 0.15, 1.9, 1.14], ["Ta", 1.2, 0.68, 3.52], ["Ta", -1.63, 4.53, 6.0], ["Ta", -0.8, 3.12, 8.49], ["Ta", -1.77, 4.46, 10.86], ["Ta", -0.83, 3.11, 13.23], ["Ta", -2.06, 4.24, 15.77], ["Ta", -1.1, 3.06, 18.08], ["Ta", -3.44, 7.03, 10.97], ["Ta", -2.51, 5.8, 13.32], ["Ta", 4.33, -1.12, 5.99], ["Ta", 5.28, -2.37, 8.36], ["Ta", -5.11, 9.79, 11.04], ["Ta", 4.17, 0.53, 3.36], ["Ta", 4.08, -1.23, 10.88], ["Ta", -0.5, 3.27, 3.63], ["Ta", 2.91, 1.66, 5.88], ["Ta", 3.91, 0.4, 8.29], ["Ta", 2.55, 1.5, 10.84], ["Ta", 3.67, 0.33, 13.1], ["Ta", 2.48, 1.46, 15.63], ["Ta", -2.22, 6.06, 8.36], ["Ta", 1.23, 4.23, 6.01], ["Ta", 2.37, 3.06, 8.27], ["Ta", 1.2, 4.26, 10.71], ["Ta", 2.08, 3.13, 13.12], ["Ta", 0.76, 4.05, 15.71], ["Ta", -3.91, 8.7, 8.48], ["Ta", -0.41, 7.03, 6.07], ["Ta", 0.58, 5.73, 8.37], ["Ta", -0.42, 7.08, 10.68], ["Ta", 0.42, 5.73, 13.13], ["Ta", -0.83, 6.79, 15.71], ["Ta", 0.14, 5.55, 18.13], ["Ta", -2.04, 9.8, 10.76], ["Ta", -1.01, 8.45, 13.11], ["Ta", 5.73, 1.4, 5.85], ["Ta", 6.89, 0.25, 8.13], ["Ta", 4.34, 4.31, 0.99], ["Ta", 5.4, 3.06, 3.35], ["Ta", 7.0, -1.3, 10.74], ["Ta", 2.52, 3.37, 3.38], ["Ta", 5.54, 1.41, 10.71], ["Ta", 0.76, 5.92, 3.52], ["Ta", 4.22, 4.31, 5.77], ["Ta", 5.36, 2.99, 8.09], ["Ta", 4.17, 4.15, 10.6], ["Ta", 4.93, 2.87, 13.08], ["Ta", 3.67, 4.08, 15.58], ["Ta", -0.89, 8.68, 8.19], ["Ta", 2.5, 6.92, 5.87], ["Ta", 3.49, 5.69, 8.24], ["Ta", 2.42, 6.84, 10.76], ["Ta", 3.53, 5.67, 12.99], ["Ta", 2.16, 6.74, 15.54], ["Ta", -2.47, 11.42, 8.26], ["Ta", 0.93, 9.65, 5.85], ["Ta", 1.96, 8.41, 8.26], ["Ta", 0.84, 9.63, 10.76], ["Ta", 1.98, 8.44, 12.99], ["Ta", 0.57, 9.37, 15.56], ["Ta", 1.74, 8.24, 17.89], ["Ta", -0.66, 12.4, 10.63], ["Ta", 0.32, 11.14, 13.0], ["Ta", 5.74, 6.94, 0.84], ["Ta", 6.73, 5.67, 3.22], ["Ta", 8.47, 1.24, 10.57], ["Ta", 3.86, 5.95, 3.26], ["Ta", 7.08, 4.01, 5.76], ["Ta", 8.36, 2.87, 7.98], ["Ta", 7.13, 4.02, 10.45], ["Ta", 2.27, 8.58, 3.26], ["Ta", 5.46, 6.83, 5.75], ["Ta", 6.47, 5.54, 8.1], ["Ta", 5.43, 6.8, 10.47], ["Ta", 6.49, 5.45, 12.83], ["Ta", 5.26, 6.67, 15.35], ["Ta", 0.43, 11.16, 8.24], ["Ta", 3.92, 9.55, 5.71], ["Ta", 4.99, 8.34, 7.96], ["Ta", 3.87, 9.53, 10.48], ["Ta", 4.88, 8.26, 12.79], ["Ta", 3.71, 9.43, 15.32], ["Ta", -1.03, 14.0, 8.1], ["Ta", 2.42, 12.22, 5.71], ["Ta", 3.44, 11.09, 7.95], ["Ta", 2.37, 12.23, 10.47], ["Ta", 3.27, 11.09, 12.84], ["Ta", 1.94, 12.05, 15.48], ["Ta", 11.28, 2.8, 7.84], ["Ta", 0.59, 14.93, 10.59], ["Ta", 1.73, 13.76, 12.89], ["Ta", 7.18, 9.55, 0.72], ["Ta", 8.28, 8.36, 3.01], ["Ta", 10.03, 3.92, 10.36], ["Ta", 5.33, 8.51, 3.16], ["Ta", 8.45, 6.68, 5.61], ["Ta", 9.42, 5.48, 8.0], ["Ta", 8.3, 6.55, 10.55], ["Ta", 3.78, 11.24, 3.18], ["Ta", 6.9, 9.41, 5.61], ["Ta", 7.82, 8.12, 8.03], ["Ta", 6.68, 9.3, 10.54], ["Ta", 7.7, 8.06, 12.89], ["Ta", 6.52, 9.18, 15.4], ["Ta", 1.78, 13.78, 8.1], ["Ta", 5.49, 12.25, 5.56], ["Ta", 6.28, 10.88, 8.01], ["Ta", 5.3, 12.19, 10.35], ["Ta", 6.13, 10.79, 12.83], ["Ta", 4.88, 12.04, 15.33], ["Ta", 6.12, 10.82, 17.63], ["Ta", 3.78, 14.87, 5.59], ["Ta", 4.72, 13.66, 7.99], ["Ta", 3.55, 14.84, 10.46], ["Ta", 4.74, 13.57, 12.72], ["Ta", 11.56, 6.69, 5.4], ["Ta", 12.42, 5.35, 7.86], ["Ta", -6.36, 7.26, 11.0], ["Ta", -5.34, 6.06, 13.39], ["Ta", 11.33, 6.56, 10.27], ["Ta", 6.73, 11.09, 3.0], ["Ta", 1.4, -1.03, 6.1], ["Ta", 2.42, -2.2, 8.41], ["Ta", 1.11, -1.18, 10.99], ["Ta", 2.31, -2.25, 13.28], ["Ta", -0.13, 1.66, 6.13], ["Ta", 0.88, 0.48, 8.44], ["Ta", -0.39, 1.54, 10.99], ["Ta", 0.74, 0.43, 13.3], ["Ta", -0.62, 1.43, 15.86], ["Ta", -5.11, 6.06, 8.54]]}, "notes_on_the_results": {"doubts": ["A cell changed its shape by 8%, which a film's surroundings might not allow. So it may no longer have the named structure."]}, "run_times": ["relaxations with the learned potential PET-MAD, and not DFT, 4 runs (174 to 198 atoms): 30 to 35 s each on 4 vCPUs (Intel Xeon).", "PBEsol relaxation, in VASP, 4 runs (174 to 198 atoms): 1,604 to 2,430 s each on 32 vCPUs (AMD EPYC).", "r²SCAN single point with optical matrix elements, in VASP, 6 runs (174 to 198 atoms): 837 to 2,657 s each on 32 vCPUs (AMD EPYC, Intel Xeon).", "PBEsol single point with optical matrix elements, in VASP, 6 runs (174 to 198 atoms): 774 to 1,514 s each on 32 vCPUs (AMD EPYC, Intel Xeon).", "LDA single point with optical matrix elements, in VASP, 6 runs (174 to 198 atoms): 890 to 1,234 s each on 32 vCPUs (AMD EPYC)."]}